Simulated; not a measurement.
{"formula": "BaZn3V2O8(OH)2", "space_group": "R-3m", "property": "Seebeck coefficient against doping and temperature", "of": {"carriers": "electrons"}, "method": {"name": "Boltzmann equation at a constant relaxation time, on HSE06's bands with spin–orbit coupling, as our own script fitted them to its levels and r²SCAN's", "program": "The DFT code and BoltzTraP2 26.3.1", "known_error": "In our only tests with gaps over 1 eV in r²SCAN, on three oxides and TiCoSb, whose gaps reach 2.2 eV, it fell short of all 14 measured coefficients, typically by a third."}, "notes": ["BoltzTraP2 interpolated the bands from 74 k-points that symmetry leaves distinct, and misses further points near the edges by about 1 meV.", "Each mass is that of one parabolic band with as many electrons and the same conductivity or Seebeck coefficient.", "The values without an axis are for grains of all orientations side by side.", "While one sign of carrier conducts, the coefficient depends on how the relaxation time changes with energy, and not on its length. The second set of values has scattering in proportion to the density of states, which in doped crystals missed measurements by more, nearly always falling short, and sometimes had the wrong sign.", "Doping only moves the Fermi level in the static crystal's bands, which is crude at 10²¹ per cm³. Phonon drag and polarons are left out, and whether the crystal can be so doped or so heated isn't calculated.", "The remaining notes are on the crystal's structure and ground state.", "In our tests on thirteen oxides of pentavalent V, the gap in r²SCAN was from 13% narrower than the measured one to 30% wider, and more often wider."], "caution": "Some of these results are doubtful; see the notes after them.", "structure": {"cell": {"a": 5.941, "c": 20.941}, "sites": [["Ba", "3a", 0, 0, 0], ["Zn", "9d", 0.5, 0, 0.5], ["V", "6c", 0, 0, 0.4121], ["O", "6c", 0, 0, 0.2102], ["O", "6c", 0, 0, 0.3326], ["O", "18h", 0.1607, 0.8393, 0.562], ["H", "6c", 0, 0, 0.2577]], "relaxed_in": "r²SCAN", "starting_structure": "a measured one from the Crystallography Open Database"}, "values": {"net_doping_per_cm3": [1e+18, 1e+19, 1e+20, 1e+21], "seebeck_coefficient_microvolt_per_K": {"300 K": [-709, -511, -314, -126], "600 K": [-766, -567, -369, -170], "900 K": [-798, -599, -401, -202]}, "seebeck_coefficient_with_scattering_by_density_of_states_microvolt_per_K": {"300 K": [-651, -453, -257, -77], "600 K": [-728, -530, -332, -137], "900 K": [-769, -571, -373, -175]}, "seebeck_coefficient_by_axis_microvolt_per_K": {"a": {"300 K": [-708, -510, -313, -125], "600 K": [-766, -567, -369, -170], "900 K": [-798, -600, -401, -202]}, "c": {"300 K": [-712, -514, -317, -129], "600 K": [-766, -568, -370, -169], "900 K": [-797, -598, -400, -200]}}, "conductivity_over_relaxation_time_1e18_per_ohm_m_s": {"300 K": [0.009, 0.09, 0.88, 7.6], "600 K": [0.0055, 0.055, 0.54, 4.7], "900 K": [0.0036, 0.036, 0.36, 3.2]}, "conductivity_over_relaxation_time_by_axis_1e18_per_ohm_m_s": {"a": {"300 K": [0.0099, 0.098, 0.97, 8.2], "600 K": [0.006, 0.06, 0.59, 5.1], "900 K": [0.004, 0.04, 0.39, 3.5]}, "c": {"300 K": [0.0073, 0.072, 0.71, 6.2], "600 K": [0.0045, 0.045, 0.44, 3.9], "900 K": [0.003, 0.03, 0.29, 2.6]}}, "fermi_level_above_the_conduction_band_bottom_eV": {"300 K": [-0.15, -0.09, -0.03, 0.04], "600 K": [-0.37, -0.25, -0.13, 0.0], "900 K": [-0.6, -0.43, -0.25, -0.06]}, "conductivity_mass_in_electron_masses": {"300 K": [3.1, 3.1, 3.2, 3.7], "600 K": [5.1, 5.1, 5.2, 6.0], "900 K": [7.8, 7.8, 7.8, 8.8]}, "seebeck_mass_in_electron_masses": {"300 K": [5.3, 5.3, 5.3, 4.8], "600 K": [4.1, 4.1, 4.1, 3.7], "900 K": [3.5, 3.5, 3.5, 3.2]}, "highest_power_factor_over_relaxation_time_1e10_W_per_m_K2_s": {"300 K": 14, "600 K": 14, "900 K": 13}, "doping_at_that_power_factor_per_cm3": {"300 K": 5e+20, "600 K": 7e+20, "900 K": 1e+21}, "seebeck_coefficient_at_that_power_factor_microvolt_per_K": {"300 K": -174, "600 K": -196, "900 K": -202}, "gap_of_these_bands_eV": 4.66}, "ground_state": {"method": "r²SCAN", "program": "dft", "energy_above_hull_meV_per_atom": 0, "magnetic_order": "none"}, "notes_on_the_results": {"notes": ["The bands are r²SCAN's, corrected by a fit to HSE06's own levels at 35 k-points. Near the edges the fit misses a point that is left out of it by about 2 meV, on average.", "The bands have a gap of 4.66 eV, against a gap of 3.26 eV in r²SCAN with spin–orbit coupling.", "Within 0.3 eV of their bottom, the conduction bands have minima at the zone-boundary point k = (0.5, 0, 0.5) (3 valleys) and at a point near k = (0.33, 0.35, 0.03) (2 valleys, 0.24 eV higher). Here k is in the reciprocal axes of the conventional cell. Valleys with a barrier of under 15 meV between them count as one.", "The highest power factor is sought among the dopings of 10¹⁷ to 10²¹ per cm³ that give the coefficient the carriers' own sign, and leave the Fermi level within 0.5 eV of the gap. At 900 K it is still rising at one of those limits."]}, "run_times": {"this_property": ["r²SCAN+SOC single point with band energies, 4 runs (18 atoms, 50 k-points): from 9 s (bands at 5 k-points) to 33 s (bands at 85 k-points) on 16 vCPUs (AMD EPYC), summing to 76 s.", "Gaussian-process model of a hybrid's correction to the bands, 3 runs: 1 to 2 s each on 4 vCPUs (AMD EPYC), summing to 4 s.", "HSE06+SOC single point with band energies, 2 runs (18 atoms, 25 k-points, light settings): 1.9 min (bands at 12 k-points) and 3.4 min (bands at 18 k-points) on 16 vCPUs (AMD EPYC).", "BoltzTraP2, band interpolation and Boltzmann transport (18 atoms, 12 bands, 74 irreducible k-points): 4 s on 4 vCPUs (AMD EPYC).", "BoltzTraP2, band interpolation and search for valleys (18 atoms, 12 bands, 74 irreducible k-points): 2 s on 4 vCPUs (AMD EPYC).", "Together these used 1.8 vCPU-hours."]}}